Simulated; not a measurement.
{"formula": "Ca2Ni4Ge3", "space_group": "Cmce", "property": "relaxed structure and formation energy", "method": {"name": "r²SCAN", "program": "dft", "known_error": "On alloys and other crystals with few anions or none in our tests, it missed measured formation enthalpies by 0.05 eV per atom and volumes by 1.5% on average. Its competing phases and elements may have used any of our builds. Put on one zero, their energies agreed within 0.13 meV per atom in nine of ten, but about one magnetic run in fifty ended in another state."}, "notes": ["A learned potential took the relaxation's first steps, and DFT finished it. No distortion of lower symmetry was looked for, except any that an order of spins or orbitals brings, so the crystal may be unstable against one.", "The hull is built from a list of measured and predicted phases of these elements, in the same method. Most of those were relaxed by a learned potential and then loosely by DFT, which in a few left the potential's cell as it was.", "In our tests the cohesive energies of 22 transition metals missed by 0.4 eV per atom on average, and a compound carries its elements' errors in proportion.", "The states at the Fermi level are averaged over about 0.1 eV.", "A label such as Ni1 counts that element's sites, in the structure's order.", "The formation energy is relative to fcc Ca, ferromagnetic fcc Ni and diamond Ge.", "Our list of phases has no other structure of this formula, so none was compared."], "values": {"formation_energy_eV_per_atom": -0.407, "energy_above_hull_meV_per_atom": 108, "cohesive_energy_eV_per_atom": 4.23, "band_gap_eV": 0.0, "states_at_fermi_level_per_eV_per_atom": 0.54, "unenhanced_sommerfeld_coefficient_mJ_per_K2_per_mol_of_atoms": 1.28, "density_g_per_cm3": 6.37, "volume_Å3_per_atom": 15.43, "magnetic_order": "none", "dimensions_of_bonding": 3, "is_polar": false, "nearest_neighbours_Å": {"Ni–Ge": 2.38, "Ca–Ni": 2.77}, "neighbours": {"Ca": "8 Ni at 2.77 to 3.34 Å, 7 Ge at 2.94 to 3.38 Å and 3 Ca (1 at 3.25 and 2 at 3.50 Å)", "Ni1": "3 Ge (1 at 2.38 and 2 at 2.46 Å), 4 Ni (2 at 2.67 and 2 at 2.73 Å) and 4 Ca (2 at 2.77 and 2 at 3.12 Å)", "Ni2": "5 Ge (2 at 2.41, 2 at 2.54 and 1 at 2.57 Å), 2 Ni at 2.67 Å and 4 Ca (2 at 2.99, 1 at 3.01 and 1 at 3.34 Å)", "Ge1": "6 Ni (4 at 2.46 and 2 at 2.57 Å) and 6 Ca (4 at 3.17 and 2 at 3.20 Å) [icosahedron]", "Ge2": "5 Ni (1 at 2.38, 2 at 2.41 and 2 at 2.54 Å), 2 Ge at 2.73 Å and 2 Ca at 2.94 Å [2 more Ca at 3.38 Å]"}, "lowest_mixture_of_other_formulas": [{"formula": "Ca3Ni4Ge4", "space_group": "I-43m", "share_of_atoms": 0.475, "formation_energy_eV_per_atom": -0.574, "structure_is_from": "Alexandria"}, {"formula": "Ca5Ni17Ge8", "space_group": "Amm2", "share_of_atoms": 0.37, "formation_energy_eV_per_atom": -0.421, "structure_is_from": "the Materials Project"}, {"formula": "CaNi2Ge2", "space_group": "I4/mmm", "share_of_atoms": 0.154, "formation_energy_eV_per_atom": -0.557, "structure_is_from": "the Materials Project"}], "energy_above_that_mixture_meV_per_atom": 108}, "structure": {"cell": {"a": 5.453, "b": 14.658, "c": 6.949}, "sites": [["Ca", "8f", 0, 0.1018, 0.4079], ["Ni", "8e", 0.25, 0.4254, 0.25], ["Ni", "8f", 0, 0.1752, 0.0039], ["Ge", "4a", 0, 0, 0], ["Ge", "8e", 0.25, 0.2627, 0.25]], "relaxed_in": "r²SCAN", "before_relaxation": {"source": "a guess, made by putting other elements into a known structure and scaling its cell", "space_group": "Cmce", "cell": {"a": 5.51, "b": 14.668, "c": 7.099}, "sites": [["Ca", "8f", 0, 0.1017, 0.4037], ["Ni", "8e", 0.25, 0.4326, 0.25], ["Ni", "8f", 0, 0.1789, 0.0215], ["Ge", "4a", 0, 0, 0], ["Ge", "8e", 0.25, 0.2638, 0.25]]}}, "notes_on_the_results": {"notes": ["No lower state came from starting with parallel or opposed spins."]}, "run_times": {"relaxation_and_ground_state": ["The learned potential PET-OMat, first guess at the structure, which DFT may not use (18 atoms): 10 s on 4 vCPUs (AMD EPYC).", "r²SCAN single point, 2 runs (18 atoms): 23 s (120 k-points, light settings) and 30 s (36 k-points, spin-polarised) on 4 vCPUs (Intel Xeon).", "r²SCAN single point, 9 runs (18 atoms): from 16 s to 36 s (both of those: 120 k-points, spin-polarised, light settings) on 16 vCPUs (Intel Xeon), summing to 3.5 min.", "r²SCAN relaxation (18 atoms, 144 k-points, 4 steps): 17 s on 16 vCPUs (Intel Xeon).", "r²SCAN single point with band energies (18 atoms, 160 k-points, bands at 152 k-points): 35 s on 16 vCPUs (Intel Xeon).", "Together these used 74 vCPU-minutes."]}}